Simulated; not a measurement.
{"molecule": "Cr(CO)4(PMe3)", "what": "The cross section and rate for the ionisation of tetracarbonyl(trimethylphosphine)chromium by electrons, with its polarisability, in the gas", "formula": "C7H9CrO4P", "ligands": {"CO": "carbonyl", "PMe3": "trimethylphosphine"}, "about": "Each species is calculated as one molecule in vacuum, in its lowest form found. Molecules are chosen to fill series, and some have never been made.", "series": ["The ions of M(CO)4(PMe3), in the gas", "The ions of Cr(CO)4L (L neutral), in the gas"], "method": {"structure": "The lowest form found of the neutral, a singlet, from starts that the learned potential OrbMol-v2 proposed. It was relaxed in ωB97X-D3(BJ), in PySCF.", "cross_section": "The binary-encounter-Bethe (BEB) model of Kim and Rudd (Phys. Rev. A 50, 3954), a formula with no fitted constant, on the binding and kinetic energies of Hartree–Fock orbitals from PySCF 2.15.1. Those are in def2-TZVP. The level with the largest share (99%) of the orbital that ωB97X-D3(BJ)'s ion lacks is moved to ωB97M-V's vertical ionisation energy, as is any that lies above that, and the others keep Hartree–Fock's energies, which are often too deep. The rates depend strongly on those levels, so they're rougher than the peak. It's the total over all the ions that a collision gives, but leaves out excitation followed by autoionisation. Orbitals of like energies are listed together. Atoms beyond Ne have that basis uncontracted, and SBKJC core potentials, after Huo and Kim (Chem. Phys. Lett. 319, 576). Ionisation from those cores is left out.", "on_G₀W₀'s_levels": "The same sum, on ωB97X-D3(BJ)'s orbitals in that basis, with their binding energies from PySCF's G₀W₀ (density-fitted, by analytic continuation), and with no level moved. Each estimates a band of the photoelectron spectrum, without spin–orbit coupling, though beyond about 20 eV a real band often breaks up into satellites. Levels that DFT puts deeper than 40 eV only keep DFT's energies, and are marked so. A level's make-up is Löwdin's, in the free atoms' orbitals.", "dipole_and_polarisability": "ωB97M-V without its VV10 term, in PySCF, with all electrons in x2c-TZVPPall and diffuse functions. The polarisability is the electronic part alone, from the dipole in small static fields."}, "checks_against_measurements": ["On 1 measured peak cross section of a transition metal's compound, BEB on Hartree–Fock's levels is off by 0.30 Å² (2.0%), but that is too few to judge. BEB on G₀W₀'s levels is off by 9.7%.", "The rates, and the cross sections away from the peak, aren't checked.", "On 23 measured first photoelectron bands of transition metals' compounds (mostly closed shells), G₀W₀ is off by a mean of 0.25 eV (2.6%) and at most 0.7 eV, which passes the limit of 5% that was set beforehand. Their deeper levels aren't checked.", "On 16 measured polarisabilities (of hydrides, halides, three metallocenes and OsO4), ωB97M-V is off by a mean of 0.31 Å³ (3.6%), which passes the limit of 6% that was set beforehand, as do its trends. It had no case like this one, so this counts as unchecked."], "doubts": ["Some of these results are doubtful; see the notes after them."], "vertical_ionisation_energy_eV": {"ωB97M-V": 7.0, "PBE0-D3(BJ)": 7.19, "r²SCAN-D4": 7.39, "B2GP-PLYP-D3(BJ)": 8.11}, "Hartree–Fock_orbitals_[binding_eV,kinetic_eV,electrons]": [[8.2, 84.5, 2], [8.7, 94.5, 2], [8.9, 101.3, 2, "moved to the ionisation energy"], [10.9, 29.0, 2], [13.4, 29.5, 4], [15.2, 30.8, 2], [15.4, 38.7, 2], [15.5, 55.0, 2], [15.7, 41.1, 2], [15.7, 45.8, 2], [15.8, 37.0, 2], [16.2, 45.8, 2], [16.3, 54.2, 2], [16.5, 33.0, 2], [16.6, 41.5, 4], [16.9, 43.4, 4], [17.2, 48.3, 6], [17.4, 38.3, 2], [18.4, 48.6, 2], [20.4, 28.0, 2], [21.0, 69.3, 4], [21.4, 69.5, 2], [22.1, 55.2, 2], [26.2, 33.5, 4], [28.7, 24.7, 2], [40.2, 77.0, 8], [60.3, 83.1, 6], [95.4, 45.8, 2], [307.6, 436.1, 14], [561.2, 794.4, 8]], "BEB_cross_section_Å²": {"8 eV": 0.126, "10 eV": 0.684, "12 eV": 1.42, "15 eV": 2.75, "20 eV": 7.02, "30 eV": 15.1, "50 eV": 22.8, "70 eV": 25.1, "100 eV": 25.4, "200 eV": 21.3, "500 eV": 13.1, "1000 eV": 8.08}, "its_peak": {"eV": 87, "Å²": 25.5}, "BEB_rate_coefficient_for_Maxwellian_electrons_m³_per_s": {"kT = 2 eV": {"value": 8.3e-16, "with_the_methods'_highest_and_lowest_ionisation_energies": [6.3e-16, 8.3e-16]}, "kT = 3 eV": {"value": 5e-15, "with_the_methods'_highest_and_lowest_ionisation_energies": [4.2e-15, 5e-15]}, "kT = 5 eV": {"value": 2.9e-14, "with_the_methods'_highest_and_lowest_ionisation_energies": [2.7e-14, 2.9e-14]}, "kT = 10 eV": {"value": 1.5e-13, "with_the_methods'_highest_and_lowest_ionisation_energies": [1.5e-13, 1.5e-13]}}, "on_G₀W₀'s_levels": {"G₀W₀_levels_[binding_eV,kinetic_eV,electrons,make-up]": [[7.1, 98.7, 2, "71% Cr 3d"], [7.3, 93.0, 4, "66% Cr 3d, 21% O 2p"], [10.1, 32.5, 2, "48% P 3p"], [12.5, 30.5, 4, "60% C 2p"], [13.3, 51.5, 2, "31% C 2s, 29% O 2p"], [13.3, 60.5, 2, "28% O 2p, 27% C 2s"], [13.6, 57.7, 2, "25% C 2p, 24% C 2s"], [14.2, 31.4, 2, "55% C 2p, 35% H 1s"], [14.5, 35.2, 2, "51% C 2p, 26% H 1s"], [14.5, 54.1, 2, "67% O 2p, 28% C 2p"], [14.6, 41.3, 4, "44% C 2p, 33% O 2p"], [14.9, 47.7, 4, "50% O 2p, 38% C 2p"], [15.0, 43.3, 2, "40% C 2p, 36% O 2p"], [15.3, 49.7, 4, "56% O 2p, 34% C 2p"], [15.4, 34.3, 4, "48% C 2p, 20% O 2p"], [15.5, 43.1, 2, "43% O 2p, 40% C 2p"], [15.6, 48.0, 2, "42% O 2p, 35% C 2p"], [16.0, 38.6, 2, "39% C 2p, 26% O 2p"], [17.8, 69.7, 4, "52% O 2p"], [18.3, 35.4, 2, "31% C 2p, 20% P 3s"], [18.3, 69.6, 2, "55% O 2p, 20% O 2s"], [18.8, 45.4, 2, "26% C 2s, 22% C 2p"], [23.1, 34.4, 4, "52% C 2s, 36% H 1s"], [24.9, 24.2, 2, "41% C 2s, 24% P 3s"], [33.4, 78.0, 4, "58% O 2s"], [34.0, 78.3, 4, "58% O 2s"], [52.2, 82.7, 6, "98% Cr 3p", "DFT's"], [82.1, 45.5, 2, "94% Cr 3s", "DFT's"], [281.3, 435.4, 14, "99% C 1s", "DFT's"], [524.5, 793.7, 8, "100% O 1s", "DFT's"]], "BEB_cross_section_Å²": {"8 eV": 0.297, "10 eV": 1.07, "12 eV": 2.01, "15 eV": 3.98, "20 eV": 10.1, "30 eV": 19.5, "50 eV": 27.7, "70 eV": 30.0, "100 eV": 29.9, "200 eV": 24.7, "500 eV": 15.0, "1000 eV": 9.22}, "its_peak": {"eV": 82, "Å²": 30.2}, "BEB_rate_coefficient_for_Maxwellian_electrons_m³_per_s": {"kT = 2 eV": 1.3e-15, "kT = 3 eV": 7.4e-15, "kT = 5 eV": 4e-14, "kT = 10 eV": 2e-13}, "agreement": "Its first level, at 7.06 eV, is 1% above ωB97M-V's vertical ionisation energy. Its peak is 18% above that on Hartree–Fock's levels, and its rate at kT = 3 eV is 48% above theirs."}, "in_ωB97M-V": {"dipole_moment_D": 5.99, "mean_polarisability_Å³": 23.9}, "atoms_in_ωB97X-D3(BJ)_Å": "Cr 0.000 0.000 0.000; C -1.892 -0.028 0.042; O -3.039 0.000 0.019; C -0.060 1.235 -1.341; O -0.100 2.055 -2.155; C 0.006 -1.420 -1.224; O 0.008 -2.250 -2.018; C 1.892 0.060 -0.045; O 3.034 0.142 -0.119; C 0.013 1.182 3.328; P -0.006 1.705 1.579; C 1.391 2.869 1.500; C -1.434 2.833 1.519; H 0.008 2.047 4.008; H 0.913 0.580 3.522; H -0.870 0.559 3.535; H 2.333 2.331 1.677; H 1.434 3.308 0.492; H 1.288 3.675 2.242; H -1.341 3.640 2.261; H -1.502 3.271 0.513; H -2.360 2.270 1.709", "notes_on_the_results": {"doubts": ["The double hybrid lies 0.71 eV outside the other functionals' range for the vertical ionisation energy. Either side may be wrong, as where one determinant describes a species badly."]}, "run_times": ["ωB97X-D3(BJ) relaxations of a neutral species, with its vibrations, and its single points in four functionals and with spin–orbit coupling, and its ions at that structure, its Hartree–Fock orbitals and its dipole in small fields, in PySCF (22 atoms): 2,644 s on 16 vCPUs (Intel Xeon).", "ωB97X-D3(BJ) single points of a neutral and its cation, with the neutral's Hartree–Fock orbitals and G0W0 levels, in PySCF (22 atoms): 290 s on 16 vCPUs (AMD EPYC)."]}